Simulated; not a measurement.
{"formula": "Sc3OCl7", "space_group": "P3m1", "property": "effective masses", "method": {"name": "r²SCAN+rVV10 without spin–orbit coupling or phonons, as the bare bands' conductivity masses, averaged over each edge's carriers at 300 K", "program": "The DFT code and BoltzTraP2 26.3.1", "known_error": "We have no test on bands as narrow as its holes', whose masses depend strongly on the functional, and whose real carriers often hop as small polarons, while in our tests the electrons' masses of 12 semiconductors were 8% off HSE06's."}, "notes": ["A carrier's mass is the harmonic mean over directions.", "The distance to the next band is the least at one k-point, among the states within 0.1 eV of the edge.", "Values are capped at 50 mₑ. A heavier mass is only rough, and the interpolation's noise can make it far too light.", "Coordinates of k are in the reciprocal axes of the conventional cell.", "The remaining notes are on the crystal's structure and ground state.", "The gap of a halide in r²SCAN+rVV10 is typically 25 to 35% too narrow, by our tests."], "structure": {"cell": {"a": 7.085, "c": 5.83}, "sites": [["Sc", "3d", 0.1538, 0.8462, 0], ["O", "1a", 0, 0, 0.1185], ["Cl", "1b", "1/3", "2/3", 0.7524], ["Cl", "3d", 0.4977, 0.5023, 0.2303], ["Cl", "3d", 0.833, 0.167, 0.7399]], "relaxed_in": "r²SCAN+rVV10", "starting_structure": "a calculated one from the Alexandria database"}, "values": {"electron_mass_mₑ": 2.6, "electron_masses_by_direction_mₑ": {"in the ab plane": 1.7, "along c": "over 50"}, "electron_density_of_states_mass_mₑ": 7.5, "effective_density_of_conduction_states_at_300_K_per_cm3": 5.2e+20, "conduction_bottom_at": "Γ", "distance_to_the_next_conduction_band_eV": 0.0, "hole_mass_mₑ": 3.9, "hole_masses_by_direction_mₑ": {"in the ab plane": 2.8, "along c": 22}, "hole_density_of_states_mass_mₑ": 16, "effective_density_of_valence_states_at_300_K_per_cm3": 1.5e+21, "valence_top_at": "near k = (0.33, 0, 0.29)", "distance_to_the_next_valence_band_eV": 0.0}, "ground_state": {"method": "r²SCAN+rVV10", "program": "dft", "energy_above_hull_meV_per_atom": 51, "magnetic_order": "none"}, "notes_on_the_results": {"notes": ["Electrons, whose edge lies at Γ: 1.72 mₑ in the ab plane and 760 along c, with a harmonic mean of 2.58. Their density-of-states mass, with all bands and valleys, is 7.50 mₑ. Two bands meet at the edge, to within 5 meV."]}, "run_times": {"this_property": ["r²SCAN+rVV10 single point with band energies, 2 runs (11 atoms, 48 k-points): 15 s (bands at 1 k-point) and 29 s (bands at 31 k-points) on 4 vCPUs (Intel Xeon).", "r²SCAN+rVV10 single point with band energies, 5 runs (11 atoms, 48 k-points): from 15 s (bands at 76 k-points) to 30 s (bands at 320 k-points) on 16 vCPUs (Intel Xeon), summing to 1.9 min.", "BoltzTraP2, band interpolation and Boltzmann transport (11 atoms, 7 bands, 538 irreducible k-points): 19 s on 4 vCPUs (AMD EPYC).", "Together these used 34 vCPU-minutes."]}}